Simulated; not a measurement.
{"formula": "CaMn3O5", "space_group": "P2_1/m", "property": "electronic permittivity and Born charges", "method": {"name": "HSE06 perturbation theory, with the ions held, on the structure from r²SCAN+U (U = 1.7 eV on Mn), in its magnetic order", "program": "dft", "known_error": "In our tests of HSE06 on 15 magnetic insulators, beside four in which it gave no value or didn't finish, the electronic permittivity was typically 6% from the measured one, and no crystal's mean error was much over 10%, except in two compounds of Eu, whose values were 20 and 51% too high."}, "notes": ["The indices and the reflectance, at normal incidence, hold well below the gap and above the vibrations, and the polarisability is by Clausius and Mossotti's relation. A single permittivity is a mean over directions, and the single index and the reflectance follow from the mean electronic permittivity. The principal indices are listed lowest first, and the birefringence is their spread.", "Tensors have x along a and y in the plane of a and b, and a Born tensor is that of the atom at its site's listed position, with a row for each direction of the field. An element's sites are numbered in the structure's order.", "The structure's stability wasn't tested in HSE06.", "The remaining notes are on the crystal's structure and ground state.", "In our tests on oxides, the gap in r²SCAN with a U missed measured ones by 0.5 eV on average, and was about as often too wide as too narrow.", "r²SCAN+U can choose the wrong magnetic order, or give one to a crystal that really has none.", "With a U, an order of the d orbitals can distort a crystal far more than it really does."], "caution": "Some of these results are doubtful; see the notes after them.", "values": {"electronic_permittivity": 15.0, "refractive_index": 3.87, "principal_refractive_indices": [2.326, 2.409, 5.811], "birefringence": 3.484, "reflectance_below_the_gap": 0.347, "electronic_polarisability_Å3_per_formula_unit": 19.5, "electronic_permittivity_tensor": [[5.52, 0, -0.17], [0, 33.8, 0], [-0.17, 0, 5.7]], "born_charges_e": [{"site": "Ca", "mean": 1.84, "tensor": [[2.43, 0, 0], [0, 0.57, 0], [-0.01, 0, 2.5]]}, {"site": "Mn1", "mean": 5.29, "tensor": [[3.01, -0.37, 0.19], [-0.65, 9.27, 1.16], [0.56, 0.74, 3.58]]}, {"site": "Mn2", "mean": 2.6, "tensor": [[2.65, -0.16, 0.03], [-0.87, 2.39, 1.79], [-0.17, -0.22, 2.77]]}, {"site": "O1", "mean": 5.02, "tensor": [[-1.38, 0, -0.26], [0, 18.15, 0], [-0.15, 0, -1.71]]}, {"site": "O2", "mean": -2.77, "tensor": [[-2.14, 0.13, 0.18], [3.22, -3.77, -7.11], [0.18, -0.37, -2.39]]}, {"site": "O3", "mean": -5.91, "tensor": [[-2.54, 0.03, -0.18], [-3.94, -12.62, 3.33], [-0.22, 0.23, -2.57]]}]}, "structure": {"cell": {"a": 3.13, "b": 12.531, "c": 5.258, "beta": 106.34}, "sites": [["Ca", "2e", 0.4585, 0.25, 0.9389], ["Mn", "2a", 0, 0, 0], ["Mn", "4f", 0.2892, 0.6085, 0.5482], ["O", "2e", 0.8017, 0.25, 0.6025], ["O", "4f", 0.0547, 0.1342, 0.1735], ["O", "4f", 0.4336, 0.0464, 0.7313]], "relaxed_in": "r²SCAN+U (U = 1.7 eV on Mn)", "starting_structure": "a calculated one from the Open Quantum Materials Database"}, "ground_state": {"method": "r²SCAN+U", "program": "dft", "energy_above_hull_meV_per_atom": 33, "magnetic_order": "antiferromagnetic"}, "notes_on_the_results": {"notes": ["Those differ slightly, which adds to the error of any difference between the runs, and can by itself fail a check.", "The field's first k-mesh was too coarse, so HSE06's response is from a finer one.", "Where the gap without exact exchange is narrow or closed, as it is here, HSE06's electronic permittivity can be far off.", "In HSE06, a Born charge on O is over +5 e in one direction, as in very few of our runs. So the electrons may be near an instability, and these values far off.", "The remaining notes are on the crystal's structure and ground state.", "The crystal's relaxation began in space group Cmcm with 18 atoms in the primitive cell, and didn't keep that symmetry.", "Against the structure on which the magnetic orders were first compared, the lowest one's relaxation strains the crystal by up to 1.2% and shifts atoms by up to 0.22 Å."]}, "run_times": {"this_property": ["HSE06 single point (36 atoms, 20 k-points, spin-polarised): 11 min on 16 vCPUs (Intel Xeon).", "HSE06 DFPT permittivity and Born charges with their ground state (36 atoms, 20 k-points, spin-polarised): 58 min on 32 vCPUs (AMD EPYC).", "PBEsol+U single point, 2 runs (36 atoms, 24 k-points, spin-polarised): 15 to 17 s each on 4 vCPUs (AMD EPYC).", "PBEsol+U single point (36 atoms, 216 k-points, spin-polarised): 67 s on 16 vCPUs (Intel Xeon).", "PBEsol+U search for the lowest filling of the orbitals (36 atoms, 10 k-points, spin-polarised, light settings): 15 s on 4 vCPUs (AMD EPYC).", "PBEsol+U single point with band energies, 3 runs (36 atoms, 216 k-points, spin-polarised): from 61 s (bands at 15 k-points) to 3.0 min (bands at 200 k-points) on 16 vCPUs (Intel Xeon), summing to 5.2 min.", "HSE06 DFPT permittivity and Born charges with their ground state (36 atoms, 80 k-points, further k-points of its own for the field's response, spin-polarised): 86 min on 32 vCPUs (AMD EPYC).", "Together these used 81 vCPU-hours."]}}